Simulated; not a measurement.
{"formula": "LaPd2Al4", "space_group": "Pnma", "property": "relaxed structure and formation energy", "method": {"name": "r²SCAN", "program": "dft", "known_error": "On alloys and other crystals with few anions or none in our tests, it missed measured formation enthalpies by 0.05 eV per atom and volumes by 1.5% on average. Its competing phases and elements may have used any of our builds. Put on one zero, their energies agreed within 0.13 meV per atom in nine of ten, but about one magnetic run in fifty ended in another state."}, "notes": ["A learned potential took the relaxation's first steps, and DFT finished it. No distortion of lower symmetry was looked for, except any that an order of spins or orbitals brings, so the crystal may be unstable against one.", "The hull is built from a list of measured and predicted phases of these elements, in the same method. Most of those were relaxed by a learned potential and then loosely by DFT, which in a few left the potential's cell as it was.", "In our tests the cohesive energies of 22 transition metals missed by 0.4 eV per atom on average, and a compound carries its elements' errors in proportion.", "The states at the Fermi level are averaged over about 0.1 eV.", "A label such as Pd1 counts that element's sites, in the structure's order.", "The formation energy is relative to double hcp La, fcc Pd (ferromagnetic in r²SCAN, unlike the real metal; the moments lower that metal by about 10 meV per Pd atom) and fcc Al.", "Our list of phases has no other structure of this formula, so none was compared."], "values": {"formation_energy_eV_per_atom": -0.805, "energy_above_hull_meV_per_atom": 2, "cohesive_energy_eV_per_atom": 4.59, "band_gap_eV": 0.0, "states_at_fermi_level_per_eV_per_atom": 0.36, "unenhanced_sommerfeld_coefficient_mJ_per_K2_per_mol_of_atoms": 0.86, "density_g_per_cm3": 5.8, "volume_Å3_per_atom": 18.82, "magnetic_order": "none", "dimensions_of_bonding": 3, "is_polar": false, "nearest_neighbours_Å": {"Pd–Al": 2.45, "La–Al": 3.28}, "neighbours": {"La": "11 Al at 3.28 to 3.69 Å and 5 Pd (2 at 3.33, 2 at 3.44 and 1 at 3.67 Å)", "Pd1": "7 Al at 2.45 to 2.67 Å and 2 La at 3.33 Å", "Pd2": "7 Al at 2.55 to 2.70 Å, 2 Pd at 3.38 Å and 3 La (2 at 3.44 and 1 at 3.67 Å)", "Al1": "4 Pd (1 at 2.45, 1 at 2.57 and 2 at 2.63 Å), 5 Al (2 at 2.78, 1 at 2.85 and 2 at 2.87 Å) and 2 La at 3.51 and 3.69 Å [2 more Al at 3.25 Å]", "Al2": "3 Pd (1 at 2.50 and 2 at 2.57 Å), 6 Al at 2.74 to 3.25 Å and 3 La (2 at 3.29 and 1 at 3.50 Å)", "Al3": "4 Pd (1 at 2.53, 1 at 2.65 and 2 at 2.67 Å), 5 Al (1 at 2.74, 2 at 2.87 and 2 at 2.96 Å) and 3 La (2 at 3.44 and 1 at 3.57 Å)", "Al4": "3 Pd (2 at 2.55 and 1 at 2.70 Å), 4 Al (2 at 2.78, 1 at 2.79 and 1 at 2.85 Å) and 3 La (2 at 3.28 and 1 at 3.36 Å)"}, "lowest_mixture_of_other_formulas": [{"formula": "LaPd2Al5", "space_group": "Immm", "share_of_atoms": 0.571, "formation_energy_eV_per_atom": -0.754, "structure_is_by_analogy": true}, {"formula": "LaPd2Al3", "space_group": "P6/mmm", "share_of_atoms": 0.429, "formation_energy_eV_per_atom": -0.877, "structure_is_from": "the Materials Project"}], "energy_above_that_mixture_meV_per_atom": 2}, "structure": {"cell": {"a": 17.357, "b": 4.239, "c": 7.16}, "sites": [["La", "4c", 0.1166, 0.25, 0.0144], ["Pd", "4c", 0.2362, 0.25, 0.5466], ["Pd", "4c", 0.4635, 0.25, 0.8392], ["Al", "4c", 0.0965, 0.25, 0.5016], ["Al", "4c", 0.2977, 0.25, 0.231], ["Al", "4c", 0.311, 0.25, 0.8498], ["Al", "4c", 0.4585, 0.25, 0.2155]], "relaxed_in": "r²SCAN", "before_relaxation": {"source": "a calculated one from the Alexandria database", "space_group": "Pnma", "cell": {"a": 17.457, "b": 4.281, "c": 7.122}, "sites": [["La", "4c", 0.1182, 0.25, 0.0142], ["Pd", "4c", 0.2342, 0.25, 0.5439], ["Pd", "4c", 0.4629, 0.25, 0.8305], ["Al", "4c", 0.0944, 0.25, 0.5001], ["Al", "4c", 0.2989, 0.25, 0.2303], ["Al", "4c", 0.3112, 0.25, 0.8458], ["Al", "4c", 0.4587, 0.25, 0.2217]]}}, "notes_on_the_results": {"notes": ["No lower state came from starting with parallel or opposed spins."]}, "run_times": {"relaxation_and_ground_state": ["The learned potential PET-MAD, first guess at the structure, which DFT may not use (28 atoms): 10 s on 4 vCPUs (AMD EPYC).", "r²SCAN single point (28 atoms, 16 k-points, spin-polarised): 35 s on 4 vCPUs (AMD EPYC).", "r²SCAN single point, 12 runs: from 11 s (28 atoms, 70 k-points, light settings) to 62 s (56 atoms, 40 k-points, spin-polarised, light settings) on 16 vCPUs (AMD EPYC), summing to 4.9 min.", "r²SCAN relaxation (28 atoms, 84 k-points, 5 steps): 23 s on 16 vCPUs (AMD EPYC).", "r²SCAN single point with band energies (28 atoms, 100 k-points, bands at 118 k-points): 30 s on 16 vCPUs (AMD EPYC).", "Together these used 95 vCPU-minutes."]}}